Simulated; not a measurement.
{"formula": "RbVO2(SeO4)·3H2O", "space_group": "P2_1", "property": "surface energy and band edges", "of": {"face": "(0 1 1)", "terminations": ["H, with OH (out of OH2) at 0.44 Å, OH at 0.67 Å, 2 O at 0.86 Å, OH (out of OH2) at 1.12 Å and VO at 1.28 Å beneath it as cut", "H (out of OH2), with H (out of OH2) at 0.68 Å, O at 0.88 Å and O at 1.25 Å beneath it as cut"]}, "method": {"name": "r²SCAN on a slab", "program": "dft"}, "notes": ["The cut isn't flat, but goes round some atoms.", "The cut breaks 6.6 Rb–O (2.89 to 3.26 Å) and 1.3 V–O (2.26 Å) bonds per nm², besides 7.9 H···O (1.69 to 2.19 Å) hydrogen bonds, for the two new faces together.", "The slab's two sides differ, so its energy and stress are their means, and any pair of numbers is in the order of the terminations.", "The slab is bare and stoichiometric. A learned potential (PET-OMat) chose its cut.", "The remaining notes are on the crystal's structure and ground state.", "In a chromate or an alkali metal's vanadate, the gap in r²SCAN can be too wide, as four were by 15 to 23% in our tests."], "caution": "Some of these results are doubtful; see the notes after them.", "values": {"mean_surface_energy_J_per_m2": null, "ionisation_energy_eV": null, "electron_affinity_eV": null}, "structure": {"cell": {"a": 6.376, "b": 9.924, "c": 6.855, "beta": 108.15}, "sites": [["Rb", "2a", 0.1795, 0.0012, 0.1766], ["V", "2a", 0.1239, 0.3469, 0.3886], ["H", "2a", 0.0258, 0.114, 0.6453], ["H", "2a", 0.1872, 0.6162, 0.2774], ["H", "2a", 0.2771, 0.5522, 0.6913], ["H", "2a", 0.3201, 0.4205, 0.8134], ["H", "2a", 0.3925, 0.6782, 0.0878], ["H", "2a", 0.4739, 0.203, 0.6876], ["Se", "2a", 0.4188, 0.8511, 0.7336], ["O", "2a", 0.047, 0.297, 0.1531], ["O", "2a", 0.066, 0.5594, 0.294], ["O", "2a", 0.1655, 0.8778, 0.5705], ["O", "2a", 0.1863, 0.2073, 0.5236], ["O", "2a", 0.2191, 0.4607, 0.6898], ["O", "2a", 0.3773, 0.7112, 0.2157], ["O", "2a", 0.4313, 0.401, 0.415], ["O", "2a", 0.4525, 0.6916, 0.7909], ["O", "2a", 0.4686, 0.9469, 0.9338]], "relaxed_in": "r²SCAN", "starting_structure": "a calculated one from the Materials Project", "slab": {"atoms": 108, "thickness_A": 16.3, "surface_cell": {"a": 6.38, "b": 12.06, "gamma": 100.2}}}, "ground_state": {"method": "r²SCAN", "program": "dft", "energy_above_hull_meV_per_atom": 1, "magnetic_order": "none"}, "notes_on_the_results": {"notes": ["As cut, the slab has an electric field inside, from a polar cut or from charge that passes between its sides, and it wasn't relaxed. Another termination of this face needn't have one. Such a field tilts a slab's levels, and makes its energy depend on its thickness. So its figures are unreliable, and none is given as a value."], "on_the_method": {"known_error": "None applies, since it gives no value."}}, "run_times": {"this_property": ["The learned potential PET-OMat, first guess at the structure, which DFT may not use (36 atoms): 12 s on 4 vCPUs (AMD EPYC).", "The learned potential PET-OMat, screening and relaxations of candidate slabs, 6 runs: from 1.8 min (at most 128 atoms, 1 face) to 11 min (at most 128 atoms, 12 faces) on 16 vCPUs (AMD EPYC), summing to 29 min.", "r²SCAN relaxation in a fixed cell, 8 runs (6 k-points, cell with vacuum): from 50 s (72 atoms, 9 steps) to 4.0 min (108 atoms, 16 steps) on 16 vCPUs (Intel Xeon), summing to 15 min.", "r²SCAN single point, 22 runs: from 11 s (36 atoms, 36 k-points) to 5.6 min (108 atoms, 72 k-points, cell with vacuum) on 16 vCPUs, summing to 21 min.", "r²SCAN single point with band energies, 4 runs (108 atoms, bands at 14 k-points, cell with vacuum): from 90 s (12 k-points) to 2.2 min (9 k-points) on 16 vCPUs (Intel Xeon), summing to 6.9 min.", "r²SCAN single point with band energies, 2 runs (36 atoms, bands at 1 k-point): 23 s (12 k-points) and 31 s (24 k-points) on 4 vCPUs (Intel Xeon).", "HSE06 single point with band energies (36 atoms, 12 k-points, bands at 1 k-point): 43 s on 16 vCPUs (Intel Xeon).", "HSE06 single point, 4 runs (72 atoms, 4 k-points, cell with vacuum): 64 s to 1.9 min each on 16 vCPUs (Intel Xeon), summing to 5.9 min.", "Together these used 21 vCPU-hours.", "These runs were for 7 cuts of its faces together."]}}